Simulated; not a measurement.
{"formula": "BaYCuTe2Se", "space_group": "Cmcm", "property": "point defect", "of": {"defect": "Se vacancy"}, "method": {"name": "HSE06 supercell at one k-point, with the atoms held where r²SCAN+rVV10 left them after a search in PBEsol, and corrected for its size", "program": "VASP 6.6.1, with our DFT code for the band gap and the permittivities, our DFT code for the step to the valence-band top, and pydefect 0.10.1 for the correction", "known_error": "Seven anion vacancies' levels were 0.5 eV from measured ones on average. Any check of this hybrid's levels against measurement, here or in the notes, used r²SCAN's step from the supercell's highest filled level to the valence-band top. None was repeated with the hybrid's own step, which is used here. That step is calculated in our DFT code, and is taken to be the same in VASP."}, "notes": ["Charges from +2 to 0 were calculated, in a supercell of 48 atoms whose images lie 9.8 Å apart. There, at one mean-value k-point, away from Γ, VASP relaxed six defect structures with PBEsol, and then, with r²SCAN+rVV10, the best at each charge that the defect held. A relaxation stops, often at its first step in the second functional, once it is predicted to gain under 4 meV more in the first or 8 meV in the second, and that gain is counted. One that runs out of steps may have up to 50 meV left. The size correction (after Kumagai and Oba) uses a static permittivity of 13.5 to 15.3 by axis.", "Only the nearest neighbours are listed, so longer bonds may be left out.", "The remaining notes are on the crystal's structure and ground state.", "r²SCAN+rVV10 puts Cu's and Ag's filled d levels too high, so such a compound's gap is typically 0.6 to 1.1 eV too narrow, and can close.", "With spin–orbit coupling a gap in r²SCAN+rVV10 is usually too narrow, so it needn't be nearer the real one than the gap without."], "caution": "Some of these results are doubtful; see the notes after them.", "values": {"host_band_gap_eV": 1.27, "stable_charges": [2, 0], "further_charges_may_be_stable": true, "transition_levels": [{"charges": "+2/0", "above_valence_band_eV": 0.71, "below_conduction_band_eV": 0.56}]}, "structure": {"cell": {"a": 4.327, "b": 14.663, "c": 10.849}, "sites": [["Ba", "4c", 0, 0.2693, 0.25], ["Y", "4a", 0, 0, 0], ["Cu", "4c", 0, 0.5293, 0.25], ["Te", "8f", 0, 0.3595, 0.5609], ["Se", "4c", 0, 0.9383, 0.25]], "relaxed_in": "r²SCAN+rVV10", "starting_structure": "a calculated one from the Open Quantum Materials Database"}, "ground_state": {"method": "r²SCAN+rVV10", "program": "our DFT code", "energy_above_hull_meV_per_atom": 0, "magnetic_order": "none"}, "notes_on_the_results": {"notes": ["VASP then ran HSE06 on three of the defect's structures and on the perfect cell, with the atoms held. Those are the states that were stable in r²SCAN or might become so, and the hybrid hasn't tested any other charge. The valence-band top is the perfect cell's highest level, moved by HSE06's own step from its k-point to the true top, and the gap of 1.3 eV is HSE06's by our DFT code. These values leave out spin–orbit coupling, which narrows the ground state's gap by 0.14 eV. The step from the perfect cell's highest filled level to the valence-band top is 0.35 eV, by two HSE06 runs in our DFT code on r²SCAN+rVV10's structures: the perfect supercell at its one k-point, and the crystal's own cell on a k-mesh. Having only one k-point shifts that level, usually downwards through the exact exchange, and counting the step from it cancels that error.", "As the Fermi level rises through the gap, the defect's charge goes from +2 to 0. (+2/0) lies 0.71 eV above the valence-band top and 0.56 eV below the conduction-band bottom. It takes more than one electron at once (negative U), and there the charge +1 lies 0.44 eV higher by a hydrogen-like estimate. No negative state was found to be stable in the gap.", "Counting from the valence-band top, the study from r²SCAN+rVV10's energies, in the same gap, has (+2/0) at 0.63 eV.", "At a charge of +2, its 2 nearest Cu (at first 2.54 Å away) move about 0.65 Å outwards, and its 2 nearest Y (at first 2.86 Å away) move about 0.3 Å outwards. At a charge of 0, one Cu atom nearby moves 1.0 Å towards the site, and then has 1 Cu at 2.38 Å, 2 Te at 2.67 Å and 2 Y at 3.05 Å, while one other Cu atom moves 1.0 Å towards the site.", "No run was made at a negative charge, since the search stops where PBEsol shows no level of the defect's own for more electrons, so such a state isn't ruled out."]}, "run_times": {"this_property": ["Our DFT code, r²SCAN single point, 2 runs (12 atoms): 13 s (48 k-points) and 18 s (120 k-points) on 4 vCPUs (AMD EPYC).", "Our DFT code, r²SCAN single point with band energies (12 atoms, 80 k-points, bands at 71 k-points): 13 s on 16 vCPUs (AMD EPYC).", "Our DFT code, r²SCAN single point with band energies (12 atoms, 80 k-points, bands at 15 k-points): 19 s on 4 vCPUs (AMD EPYC).", "Our DFT code, HSE06 single point with band energies (12 atoms, 60 k-points, bands at 2 k-points): 3.5 min on 16 vCPUs (Intel Xeon).", "Our DFT code, HSE06 single point (12 atoms, 60 k-points): 2.0 min on 16 vCPUs (Intel Xeon).", "Our DFT code, r²SCAN single point with band energies (12 atoms, 81 k-points, bands at 4 k-points): 17 s on 4 vCPUs (Intel Xeon).", "Our DFT code, r²SCAN DFPT Γ-point phonons, permittivity and Born charges with their ground state (12 atoms, 80 k-points, 240-point k-mesh for the density and further k-points of its own for the field's response): 2.9 min on 16 vCPUs (Intel Xeon).", "pydefect, finite-size charge corrections, 8 runs: 2 to 3 s each on 4 vCPUs (AMD EPYC), summing to 20 s.", "Our DFT code, HSE06 single point of the perfect supercell for the step to the valence-band top (48 atoms, 1 k-point): 64 s on 16 vCPUs (Intel Xeon).", "Our DFT code, HSE06 single point with band edges for the step to the valence-band top (12 atoms, 72 k-points): 70 s on 16 vCPUs (Intel Xeon).", "Its runs, timed or not, include those on the perfect crystal, and the semilocal search for the defect's structures."]}}